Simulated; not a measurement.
{"formula": "SrCuAgSn2", "space_group": "I-4m2", "property": "optical response and colour of a metal", "method": {"name": "r²SCAN", "program": "dft", "known_error": "In our tests on 21 metals, its reflectance near 633 nm missed the measured one by 4 percentage points in the median, but by 19 to 28 in copper, TiN and AuAl₂, and in an earlier test by 38 in VN."}, "notes": ["The spectrum is that of independent particles, without local fields or spin–orbit coupling. The free electrons' damping isn't calculated, but taken as 0.1 eV. The transitions between bands are smeared by 0.1 eV, and their lifetimes, which would smooth peaks and dips, are left out.", "A reflectance is a flat surface's at normal incidence, and the colour is that of its mirror reflection in daylight. They and ε are means over polarisations. The film is free-standing and has that mean ε, and the sunlight is AM1.5G. The sphere is far smaller than the wavelength, and a value for a range is a mean over photon energy. The dip is the lowest clear local minimum from 390 to 750 nm, and its place is only rough.", "r²SCAN puts the filled d bands of Cu and Ag too high, so any transitions from them begin too low, in a true metal by some tenths of an eV.", "The lowest plasmon is taken as the first energy at which ε₁ rises through zero with an ε₂ under 2, or under 5 if that zero is sharp. The strongest peak of energy loss can lie far higher. Over 8 eV ε₁ often grazes zero, so the plasmon can be many eV wide, and another zero could have counted. Its energy hasn't been tested against measurement."], "structure": {"cell": {"a": 4.629, "c": 11.285}, "sites": [["Sr", "2a", 0, 0, 0], ["Cu", "2c", 0, 0.5, 0.25], ["Ag", "2d", 0, 0.5, 0.75], ["Sn", "4e", 0, 0, 0.3733]], "relaxed_in": "r²SCAN", "starting_structure": "a calculated one from the Alexandria database"}, "values": {"unscreened_plasma_energy_of_free_electrons_eV": 5.54, "least_unscreened_plasma_energy_over_polarisations_eV": 5.02, "polarisation_of_plasmon_and_onset": "along c", "lowest_plasmon_eV": 12.03, "interband_onset_eV": null, "reflectance_percent": {"450 nm": 54, "550 nm": 42, "633 nm": 40, "650 nm": 39}, "permittivity_at_633_nm": {"ε1": 4.6, "ε2": 12}, "dip_in_reflectance": {"wavelength_nm": 700, "reflectance_percent": 35}, "interband_ε2": {"0.5 eV": 20, "0.75 eV": 14, "1 eV": 9.9, "1.25 eV": 8.7, "1.5 eV": 7.1, "2 eV": 12, "3 eV": 12, "5 eV": 5.6}, "colour_CIELAB": {"L*": 72, "a*": 2, "b*": -10, "C*": 10}, "sunlight_absorbed_by_an_opaque_piece_percent": 45, "daylight_through_a_10_nm_film_percent": 34, "width_of_hyperbolic_range_eV": 0.0, "absorption_of_a_small_sphere_in_water_um2_per_um3": {"400 to 700 nm": 16, "700 to 1350 nm": 11}, "mean_interband_ε2_from_800_to_2500_nm": 11}, "ground_state": {"method": "r²SCAN", "program": "dft", "energy_above_hull_meV_per_atom": 41, "magnetic_order": "none"}, "notes_on_the_results": {"notes": ["The free electrons' plasma energy is 5.54 eV (5.0 across c and 6.4 along c). The plasmon is given for light polarised along c, where the crystal conducts best. That polarisation's ε₁ first rises through zero at 1.78 eV, but with an ε₂ of 11 that is too damped to count as a plasmon. The lowest zero that is sharp, or has little loss, is the plasmon at 12.03 eV.", "Up to 8 eV, the mean ε₂ of the transitions between bands has a local peak of 18 at 2.6 eV. For light polarised along c, the ε₂ of the transitions between bands is already over 1 at 0.3 eV, the lowest energy that is looked at, so no onset is given. A clear window, in which it stays under 1 just above the plasmon, is looked for only where the plasmon lies under 5 eV.", "At 633 nm, by axis, ε is 6.7 + 10i across c and 0.43 + 15i along c. Depending on the polarisation, it reflects 36% across c and 48% along c, a contrast of 12 points.", "Between 0.5 and 5 eV, a small sphere of it in water absorbs with its most prominent peak at 1.60 eV, where its cross-section for each volume is 18 μm² per μm³ and ε is −5.1 + 7.9i for the polarisation that absorbs most. By 5 eV that cross-section has risen further, to 95. The sphere's plasmon needs ε₁ near −3.5 and a small ε₂.", "From 1.99 eV to 2.74 eV, ε₁ is negative for one polarisation and positive for another, and that is the widest of several such stretches. But to count as hyperbolic it has to be larger in size than ε₂ in both, and no such range is 0.05 eV wide. Within that stretch it comes nearest at 2.62 eV, where ε is 6.2 + 21i across c and −4.0 + 13i along c."]}, "run_times": {"this_property": ["r²SCAN single point with independent-particle optics (5 atoms, 512 k-points, 79 bands, k·p interpolation between the k-points): 62 s on 4 vCPUs (AMD EPYC)."]}}